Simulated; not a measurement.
{"formula": "La4FeSb2S10", "space_group": "Pbcm", "property": "the band gap in the modified Becke–Johnson potential, a semilocal stand-in for a hybrid", "method": {"name": "the mBJ potential, starting from the crystal as relaxed in HSE06", "program": "VASP 6.6.1", "in_general": "Tran and Blaha's potential (2009) is made for gaps. It is self-consistent on the ground state's structure and magnetic order, without spin–orbit coupling. In our tests against measured gaps, it erred by 0.2 eV without bias for 29 common s–p semiconductors, where r²SCAN was 0.55 too low. mBJ averaged 0.7 too low for wide-gap insulators, 0.4 for empty d shells and 1.3 for copper(I). Open d shells can be far off. VASP gives the potential and its levels, and our own scripts find the band edges."}, "values": {"band_gap_in_mBJ_in_eV": null, "excess_of_the_least_direct_gap_over_the_band_gap_in_mBJ_in_eV": null}, "structure": {"cell": {"a": 15.04, "b": 7.639, "c": 13.383}, "sites": [["La", "4c", 0.1235, 0.25, 0], ["La", "4c", 0.6263, 0.25, 0], ["La", "4d", 0.1902, 0.621, 0.25], ["La", "4d", 0.4371, 0.3767, 0.25], ["Fe", "4c", 0.3765, 0.25, 0], ["Sb", "4d", 0.0371, 0.9573, 0.25], ["Sb", "4d", 0.285, 0.0471, 0.25], ["S", "4d", 0.1256, 0.2364, 0.25], ["S", "4d", 0.3734, 0.7619, 0.25], ["S", "8e", 0.0438, 0.5743, 0.1055], ["S", "8e", 0.2092, 0.5848, 0.6058], ["S", "8e", 0.2903, 0.0741, 0.6024], ["S", "8e", 0.4656, 0.0864, 0.1054]], "relaxed_in": "HSE06", "starting_structure": "a measured one from the Crystallography Open Database"}, "notes_on_the_results": {"notes": ["Band gap in mBJ, by VASP, on the structure and in the magnetic order that HSE06 gave: not settled, since the electrons did not reach self-consistency. VASP's last run ended with a residual of 0.0604 in the density, where under 0.02 is needed."]}, "run_times": {"this_calculation": ["VASP, mBJ ground state and band-edge search, including its r²SCAN start, with its SCF unconverged (68 atoms, 12 k-points, spin-polarised): 10 h on 60 vCPUs (Intel Xeon)."]}}